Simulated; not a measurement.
{"material": "amorphous SiO₂/largely crystalline HfO₂ with an oxide layer of Gd, at 10.9×10¹⁴ cations/cm²", "family": "thinner and thicker dipole layers between amorphous silica and largely crystalline hafnia", "design": {"dopant": "Gd", "codopant": null, "share": 50, "cations": 12}, "added_cations_1e14_per_cm2": {"Gd": 10.88}, "method": "Learned potentials made this structure. NEP89 quenched the two films, and PET-MAD relaxed them, and then, with every mass set to 25 u, melted the middle of the stack at 5000 K, held it at 3200 K for 4.5 ps, cooled it to 1400 K in 9 ps and then to 100 K, and relaxed it. r²SCAN in VASP at 420 eV (PAW, Γ point, dipole correction) then relaxed it for up to 12 steps, towards 0.12 eV/Å. Atoms tagged 0 stayed where the potentials put them, and those tagged 2 moved as one body. A threshold shift is the vacuum step of a blank, which is the same stack with a layer of HfO₂, less this stack's. The learned potential is poor for open 4f shells, so it melted Y in place of Gd, and only the DFT relaxation tells the two apart. There Gd is trivalent, with its 4f electrons held in the core, so their levels are left out of the gap. Our DFT code has no PAW file of Eu, Gd or Yb with 4f in the core, so VASP calculated these cells. The undoped ones are our DFT code's. The blank's layer has as many cations as this one. What HSE06 adds to the blank is taken from a blank with eight. No cell was tested for whether bonds still join the silica to the hafnia.", "check_against_measurements": "At this dose the method failed its check. With La, Al and Y, mean shifts from the blank were 0.37 V off, where predicting no shift gives 0.29, though the three came out in the measured order. From the stack with no layer, which wasn't the check's zero, they were 0.20 V off. The measured values were interpolated or scaled from other doses, and the other elements and quantities are unchecked at this one. Measured with Gd alone, in other stacks: about −0.35 V from a cap of unknown dose, though +0.11 V without the gate's silicon overlayer (Caraveo-Frescas et al., Applied Physics Letters, 2012).", "limits": "There is no silicon channel, gate metal or fixed charge, and the layer was put at the interface by hand. The potentials have no explicit long-range electrostatics. PET-MAD's energies favour large dipoles more than r²SCAN's do, so it probably exaggerates differences between layers. The slab's free faces can set its gap. The melt's height is fixed by an assumed volume for each oxide, which the added thickness mostly repeats.", "note": "This is one small glass. Its step scatters from glass to glass by 0.6 to 1.2 V, depending on the layer, so only the mean of many is a prediction. A state's shares are of its weight inside VASP's PAW spheres, and another division would give other shares.", "zero_of_the_shifts": "The blank only adds HfO₂ to HfO₂, which should shift nothing, yet its vacuum step lies 0.41 ± 0.05 V from that of the stack with no layer, for an unknown cause. So the zero of these shifts is unsure by about that much, and those from the blank were mostly more negative than the measured ones.", "threshold_shift_of_all_cells_V": {"mean": -0.701, "standard_error": 0.078, "cells": 128, "mean_from_the_stack_with_no_layer": -0.291}, "r2SCAN": {"vacuum_step_hafnia_less_silica_eV": -0.778, "slab_gap_eV": 3.967, "highest_filled_state_shares": {"O": 0.88, "Si": 0.0, "Hf": 0.06, "Gd": 0.05}, "lowest_empty_state_shares": {"O": 0.22, "Si": 0.05, "Hf": 0.09, "Gd": 0.64}, "threshold_shift_V": -0.939, "largest_force_left_eV_per_angstrom": 0.162, "dopants": {"Gd": {"effective_coordination_number": 5.26, "oxygen_bond_angstrom": 2.285, "share_of_its_oxygens_on_Si": 0.57, "share_of_its_oxygens_on_Hf": 0.38}}, "Si_O_Si_bridges": 38, "oxygens_on_one_Si": 20, "O_O_bonds": 0}, "structure_from_the_learned_potentials": {"cell_angstrom": [10.5, 10.5, 30.0], "elements": "O O Si O O O O O O Si Si Si Si O O Si O Si O O O Si Si O O Si O O Si O O O O Si O Si Si O O Si O O O O O O O O Si O O O Si O O O O Si Si Si Si O Si Si O O O O O Si O O Hf O O Hf O Hf Hf O O O Hf Hf O O Hf O Hf O Hf O O O Hf O Hf O O O O O Hf O O O O O O O O O O O O O O O O Hf O O Hf Hf O O O Hf O O Hf Hf O O O Hf O O Hf Hf O Hf Hf Hf O O O Gd O O O Gd O Gd O O O Gd O Gd Gd Gd O O Gd Gd O O O O Gd O Gd Gd", "tags": "110010010100100011101110111010101001111001101001011001010110000100111010212121212121211122222212111112212222111211112111111211222211222212212122111111111111111111111111111111", "positions_angstrom": [[10.16, 3.234, 12.022], [4.252, 8.488, 9.624], [0.344, 5.976, 5.932], [9.718, 9.804, 5.12], [5.523, 3.006, 10.53], [4.152, 6.838, 7.619], [7.251, 0.693, 5.005], [9.462, 2.561, 9.602], [0.529, 8.757, 7.239], [6.248, 2.588, 11.907], [0.458, 9.596, 8.611], [3.5, 6.407, 6.192], [4.994, 7.929, 13.748], [6.832, 5.11, 6.482], [0.654, 3.058, 7.663], [5.507, 4.121, 6.35], [7.208, 9.986, 9.519], [8.309, 9.042, 10.34], [8.068, 5.831, 8.756], [6.113, 8.684, 7.624], [1.393, 2.212, 10.246], [4.999, 4.158, 9.442], [7.452, 5.943, 10.204], [4.323, 5.068, 5.735], [2.88, 1.232, 17.398], [2.824, 10.492, 16.336], [6.433, 3.729, 13.082], [5.189, 3.599, 7.858], [0.413, 2.107, 8.949], [5.562, 2.706, 5.478], [5.914, 5.468, 9.999], [8.28, 10.356, 7.208], [5.672, 1.257, 12.606], [6.818, 10.139, 7.891], [4.544, 0.043, 5.088], [1.108, 2.457, 11.831], [2.435, 3.742, 14.048], [3.132, 10.077, 11.462], [9.648, 9.086, 9.432], [5.759, 1.071, 5.642], [3.595, 9.379, 7.239], [6.121, 9.087, 13.748], [3.544, 4.605, 9.86], [9.48, 6.137, 6.861], [2.136, 3.617, 12.386], [8.721, 3.647, 7.212], [3.735, 7.748, 5.23], [1.724, 9.231, 9.484], [0.486, 8.895, 5.605], [7.806, 2.178, 11.55], [7.735, 7.494, 10.632], [1.92, 6.02, 6.409], [4.563, 8.34, 8.043], [3.6, 2.666, 14.216], [1.916, 9.595, 5.16], [2.508, 5.395, 14.089], [0.292, 7.362, 5.035], [2.894, 8.822, 10.512], [7.32, 3.585, 14.471], [8.717, 0.44, 5.736], [3.476, 9.358, 5.61], [0.119, 4.393, 5.453], [10.071, 3.192, 6.447], [8.913, 3.231, 10.977], [9.642, 1.796, 5.735], [0.574, 0.648, 8.235], [2.335, 7.512, 11.296], [1.53, 0.016, 15.314], [7.991, 2.086, 14.596], [8.234, 5.179, 7.349], [8.783, 9.611, 11.814], [5.866, 0.78, 7.238], [6.586, 5.924, 23.469], [8.544, 5.689, 19.322], [4.837, 7.038, 23.178], [6.646, 6.9, 19.307], [6.585, 4.551, 24.941], [5.018, 4.491, 20.842], [1.339, 3.26, 24.569], [6.639, 8.42, 20.77], [3.088, 4.552, 24.94], [6.36, 3.933, 15.75], [8.337, 8.511, 24.565], [3.073, 1.507, 19.44], [1.34, 9.766, 22.982], [9.821, 0.462, 17.331], [8.414, 4.266, 20.821], [9.966, 0.468, 21.381], [3.086, 5.924, 23.466], [3.086, 9.801, 24.941], [10.087, 0.678, 23.465], [10.087, 4.554, 24.942], [3.087, 2.11, 24.995], [6.587, 7.36, 24.994], [1.175, 9.862, 20.925], [1.338, 4.515, 22.985], [10.062, 7.056, 19.672], [5.332, 5.315, 19.042], [4.772, 0.248, 19.367], [6.083, 2.019, 17.798], [7.028, 6.407, 17.341], [8.335, 4.516, 22.986], [8.337, 3.26, 24.568], [1.143, 0.705, 19.427], [10.087, 2.112, 24.993], [3.086, 7.36, 24.991], [4.837, 1.789, 23.178], [10.087, 7.363, 24.993], [8.163, 3.124, 19.053], [4.518, 2.718, 20.111], [8.514, 8.286, 18.904], [8.335, 9.765, 22.981], [10.096, 8.47, 21.04], [8.208, 0.584, 19.42], [6.714, 3.22, 21.117], [2.982, 0.513, 21.313], [8.336, 7.04, 23.177], [2.902, 6.365, 17.18], [6.674, 5.779, 21.233], [6.45, 1.758, 19.652], [2.751, 8.57, 20.526], [6.519, 0.356, 21.347], [9.842, 1.789, 19.011], [6.587, 0.675, 23.468], [10.188, 3.215, 20.623], [3.165, 5.341, 21.32], [10.086, 9.804, 24.934], [1.338, 8.511, 24.565], [4.837, 9.762, 22.984], [1.338, 1.792, 23.178], [8.287, 9.671, 20.833], [1.33, 4.535, 20.837], [4.838, 4.513, 22.983], [6.588, 2.11, 24.994], [6.588, 9.802, 24.94], [4.838, 8.508, 24.567], [10.126, 5.714, 21.341], [8.337, 1.791, 23.177], [3.087, 0.675, 23.469], [2.729, 7.707, 18.642], [1.337, 7.04, 23.176], [4.815, 9.391, 20.762], [10.086, 5.926, 23.469], [4.838, 3.259, 24.567], [2.039, 3.32, 19.381], [10.239, 3.014, 17.391], [0.522, 7.653, 14.399], [9.642, 8.962, 17.006], [4.764, 7.905, 19.127], [2.839, 9.017, 17.045], [3.598, 3.921, 16.745], [3.686, 0.46, 13.278], [3.503, 8.718, 13.769], [0.344, 9.484, 13.228], [5.045, 6.861, 12.554], [4.825, 7.091, 15.166], [0.686, 8.307, 18.441], [2.602, 7.484, 15.273], [8.535, 4.639, 14.703], [1.639, 4.412, 17.445], [3.444, 5.78, 11.685], [5.05, 5.583, 16.74], [9.362, 10.123, 14.631], [4.169, 0.243, 15.467], [4.774, 2.255, 16.214], [7.529, 0.099, 13.372], [1.32, 5.958, 19.332], [8.296, 4.752, 11.01], [1.148, 1.147, 12.778], [1.067, 3.474, 14.929], [8.411, 4.64, 17.25], [10.33, 5.718, 16.619], [10.227, 1.582, 15.52], [10.472, 5.507, 14.518]]}, "structure_after_r2SCAN": {"cell_angstrom": [10.5, 10.5, 30.0], "elements": "O O Si O O O O O O Si Si Si Si O O Si O Si O O O Si Si O O Si O O Si O O O O Si O Si Si O O Si O O O O O O O O Si O O O Si O O O O Si Si Si Si O Si Si O O O O O Si O O Hf O O Hf O Hf Hf O O O Hf Hf O O Hf O Hf O Hf O O O Hf O Hf O O O O O Hf O O O O O O O O O O O O O O O O Hf O O Hf Hf O O O Hf O O Hf Hf O O O Hf O O Hf Hf O Hf Hf Hf O O O Gd O O O Gd O Gd O O O Gd O Gd Gd Gd O O Gd Gd O O O O Gd O Gd Gd", "tags": "110010010100100011101110111010101001111001101001011001010110000100111010212121212121211122222212111112212222111211112111111211222211222212212122111111111111111111111111111111", "positions_angstrom": [[10.241, 3.486, 11.903], [4.225, 8.572, 9.64], [0.344, 5.976, 5.932], [9.718, 9.804, 5.12], [5.614, 2.947, 10.477], [4.152, 6.838, 7.619], [7.251, 0.693, 5.005], [9.484, 2.619, 9.568], [0.529, 8.757, 7.239], [6.347, 2.502, 11.841], [0.458, 9.596, 8.611], [3.5, 6.407, 6.192], [5.581, 7.815, 13.538], [6.832, 5.11, 6.482], [0.654, 3.058, 7.663], [5.507, 4.121, 6.35], [7.194, 10.019, 9.513], [8.311, 9.053, 10.282], [7.964, 5.825, 8.74], [6.113, 8.684, 7.624], [1.395, 2.176, 10.244], [4.995, 4.079, 9.422], [7.367, 5.975, 10.207], [4.323, 5.068, 5.735], [3.202, 1.246, 17.107], [3.239, 10.474, 16.102], [6.498, 3.636, 13.023], [5.189, 3.599, 7.858], [0.421, 2.114, 8.946], [5.562, 2.706, 5.478], [5.822, 5.458, 9.988], [8.28, 10.356, 7.208], [5.804, 1.128, 12.481], [6.818, 10.139, 7.891], [4.544, 0.043, 5.088], [1.117, 2.581, 11.798], [2.709, 3.792, 13.9], [2.597, 9.922, 11.598], [9.618, 9.071, 9.343], [5.759, 1.071, 5.642], [3.595, 9.379, 7.239], [6.854, 8.77, 13.738], [3.526, 4.445, 9.844], [9.48, 6.137, 6.861], [2.257, 3.639, 12.282], [8.721, 3.647, 7.212], [3.735, 7.748, 5.23], [1.683, 9.079, 9.453], [0.486, 8.895, 5.605], [7.93, 2.18, 11.508], [7.722, 7.529, 10.564], [1.92, 6.02, 6.409], [4.563, 8.34, 8.043], [3.815, 2.652, 14.009], [1.916, 9.595, 5.16], [2.902, 5.429, 13.867], [0.292, 7.362, 5.035], [2.816, 8.719, 10.524], [7.584, 3.643, 14.274], [8.717, 0.44, 5.736], [3.476, 9.358, 5.61], [0.119, 4.393, 5.453], [10.071, 3.192, 6.447], [8.945, 3.322, 10.93], [9.642, 1.796, 5.735], [0.574, 0.648, 8.235], [2.45, 7.333, 11.257], [2.067, -0.053, 14.932], [8.287, 2.166, 14.465], [8.234, 5.179, 7.349], [8.906, 9.64, 11.694], [5.866, 0.78, 7.238], [6.889, 5.896, 23.136], [8.84, 5.674, 19.057], [5.14, 7.01, 22.845], [6.949, 6.909, 19.06], [6.888, 4.523, 24.608], [5.339, 4.443, 20.541], [1.642, 3.232, 24.236], [6.91, 8.427, 20.476], [3.391, 4.523, 24.607], [6.715, 3.998, 15.615], [8.64, 8.483, 24.232], [3.379, 1.504, 19.148], [1.643, 9.738, 22.649], [10.239, 0.41, 17.08], [8.717, 4.236, 20.527], [10.266, 0.457, 21.057], [3.389, 5.896, 23.133], [3.39, 9.773, 24.608], [10.39, 0.65, 23.132], [10.39, 4.526, 24.609], [3.39, 2.082, 24.662], [6.89, 7.332, 24.661], [1.472, 9.873, 20.614], [1.642, 4.487, 22.652], [10.355, 7.046, 19.372], [5.705, 5.276, 18.777], [5.052, 0.218, 19.051], [6.564, 1.82, 17.444], [7.34, 6.506, 17.104], [8.638, 4.488, 22.653], [8.64, 3.232, 24.235], [1.46, 0.717, 19.134], [10.39, 2.084, 24.66], [3.389, 7.332, 24.658], [5.14, 1.761, 22.845], [10.39, 7.335, 24.66], [8.457, 3.082, 18.804], [4.871, 2.72, 19.671], [8.788, 8.274, 18.704], [8.638, 9.737, 22.648], [10.43, 8.468, 20.719], [8.536, 0.542, 19.116], [7.005, 3.199, 20.822], [3.292, 0.514, 20.999], [8.64, 7.012, 22.844], [3.147, 6.401, 16.828], [6.968, 5.758, 20.953], [6.774, 1.722, 19.34], [3.022, 8.59, 20.188], [6.825, 0.345, 21.014], [10.147, 1.757, 18.732], [6.89, 0.647, 23.135], [10.495, 3.221, 20.313], [3.478, 5.309, 21.004], [10.389, 9.776, 24.601], [1.641, 8.482, 24.232], [5.14, 9.734, 22.651], [1.642, 1.764, 22.845], [8.587, 9.64, 20.516], [1.635, 4.532, 20.533], [5.141, 4.485, 22.65], [6.891, 2.082, 24.661], [6.891, 9.773, 24.607], [5.141, 8.48, 24.234], [10.43, 5.709, 21.028], [8.64, 1.763, 22.844], [3.39, 0.647, 23.136], [2.98, 7.672, 18.348], [1.64, 7.012, 22.843], [5.088, 9.371, 20.436], [10.389, 5.898, 23.136], [5.141, 3.231, 24.234], [2.359, 3.308, 19.118], [10.515, 3.0, 17.144], [0.832, 7.716, 14.104], [9.839, 8.908, 16.666], [5.03, 7.834, 18.857], [3.203, 9.027, 16.828], [3.901, 3.9, 16.499], [3.757, 0.455, 13.163], [4.191, 8.719, 13.374], [0.513, 9.488, 12.836], [5.622, 6.744, 12.334], [5.164, 7.032, 14.917], [0.955, 8.258, 18.095], [2.974, 7.62, 14.913], [8.741, 4.757, 14.302], [1.903, 4.419, 17.151], [3.825, 5.748, 11.603], [5.322, 5.616, 16.543], [9.657, 10.113, 14.49], [4.61, 0.191, 15.251], [5.165, 2.262, 15.972], [7.772, 0.109, 13.351], [1.633, 5.962, 19.043], [8.219, 4.779, 10.973], [0.999, 1.333, 12.816], [1.368, 3.603, 14.826], [8.66, 4.636, 17.014], [10.524, 5.775, 16.355], [10.569, 1.583, 15.247], [10.71, 5.591, 14.238]]}, "run_times": ["melt and quench of 2 cells with the learned potential PET-MAD, 64 runs (174 atoms): 2,160 to 6,438 s each on 4 vCPUs (AMD EPYC, Intel Xeon).", "r²SCAN relaxation in VASP, 128 runs (174 atoms): 1,332 to 7,507 s each on 16 vCPUs (AMD EPYC, Intel Xeon).", "HSE06 single point in VASP, 4 runs (174 atoms): 1,498 to 1,744 s each on 16 vCPUs (AMD EPYC)."]}